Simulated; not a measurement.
{"formula": "MnRe2O8", "space_group": "C2/m", "property": "altermagnetism and spin splitting", "method": {"name": "r²SCAN+U+rVV10 (U = 1.7 eV on Mn)", "program": "dft", "known_error": "Its classing of a given order agreed with a second analysis for all 137 antiferromagnets in our tests, so it is as sure as the calculated order and structure."}, "notes": ["These values belong to the calculated collinear order, which may well not be the real one, and another order would have others.", "The values leave out spin–orbit coupling.", "The remaining notes are on the crystal's structure and ground state.", "In our tests on oxides, the gap in r²SCAN with a U missed measured ones by 0.5 eV on average, and was about as often too wide as too narrow.", "r²SCAN+U+rVV10 can choose the wrong magnetic order, or give one to a crystal that really has none."], "values": {"is_altermagnet": false, "largest_spin_moment_within_a_sphere_μB": 4.2}, "structure": {"cell": {"a": 9.954, "b": 5.946, "c": 5.4, "beta": 92.5}, "sites": [["Mn", "2a", 0, 0, 0], ["Re", "4i", 0.3304, 0, 0.3092], ["O", "4i", 0.1561, 0, 0.2853], ["O", "4i", 0.3743, 0, 0.6193], ["O", "8j", 0.1123, 0.2569, 0.8289]], "relaxed_in": "r²SCAN+U+rVV10 (U = 1.7 eV on Mn)", "starting_structure": "a calculated one from the Materials Project"}, "ground_state": {"method": "r²SCAN+U+rVV10", "program": "dft", "energy_above_hull_meV_per_atom": 0, "magnetic_order": "antiferromagnetic"}, "notes_on_the_results": {"notes": ["In the calculated order, spins are opposed in all of the Mn–Mn pairs at 5.40 Å and in all at 5.80 Å. The real crystal's pattern can be another.", "It isn't an altermagnet, since a translation takes one spin's atoms to the other's, which makes the two spins' bands the same at every k-point. None of the orders that were searched is one.", "The remaining notes are on the crystal's structure and ground state.", "The crystal's relaxation began in space group P-3 with 11 atoms in the primitive cell, and didn't keep that symmetry.", "An estimate puts this formula's other structure higher. It rests on a stored DFT result in the DFT code's r²SCAN+U+rVV10."]}}